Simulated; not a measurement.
{"formula": "Ti5MoNi4", "space_group": "P4/mmm", "property": "magnetic ground state among collinear orders", "method": {"name": "r²SCAN", "program": "dft", "known_error": "On metals of V to Ni other than oxides and halides in our tests, it told rightly whether a magnet has a net moment or is an antiferromagnet in 82 of 96, made strong magnets' net moments 14% too large on average, and gave moments to 13 of 22 that have no magnetic order. Its competing phases and elements may have used any of our builds. Put on one zero, their energies agreed within 0.13 meV per atom in nine of ten, but about one magnetic run in fifty ended in another state."}, "notes": ["The moments are spins alone, and a site's is that within a sphere whose radius is about 0.4 of its atom's shortest bond.", "A label such as Ni1 counts that element's sites, in the structure's order.", "Plain r²SCAN's moments in the antiferromagnetic metals that we tested were about right where the measured ones are large, but 1 to 2 μB too high where those are about 2 μB or less. Plain r²SCAN also gives moments, small or large, to many metals that have no magnetic order."], "caution": "Some of these results are doubtful; see the notes after them.", "structure": {"cell": {"a": 3.093, "c": 14.502}, "sites": [["Ti", "1a", 0, 0, 0], ["Ti", "2g", 0, 0, 0.1951], ["Ti", "2g", 0, 0, 0.3961], ["Mo", "1d", 0.5, 0.5, 0.5], ["Ni", "2h", 0.5, 0.5, 0.0978], ["Ni", "2h", 0.5, 0.5, 0.2891]], "relaxed_in": "r²SCAN", "starting_structure": "a calculated one from the Alexandria database"}, "values": {"magnetic_order": "antiferromagnetic", "kind_of_order_is_decided_in_this_method": true, "net_moment_μB_per_formula_unit": 0.0, "site_moments_μB": {"Ni1": [0.61, -0.61]}, "list_of_orders": [{"order": "the ground state's order (spins opposed in none of the Ni1–Ni1 pairs at 2.91 Å and all at 3.09 Å)", "energy_meV_per_magnetic_atom": -4.5}, {"order": "another order (0.2 to 0.5 μB on Ti and 0.4 μB on only half of the Ni)", "energy_meV_per_magnetic_atom": -1.2}, {"order": "parallel spins (0.3 to 0.5 μB on Ti)", "energy_meV_per_magnetic_atom": 0}]}, "ground_state": {"method": "r²SCAN", "program": "dft", "energy_above_hull_meV_per_atom": 54}, "notes_on_the_results": {"notes": ["By their coarse meshes of k-points, the list's energies can be several meV off.", "Spins are parallel out to 2.84 Å, and opposed in all of the Ni1–Ni1 pairs at 3.09 Å and in all at 4.20 Å. The spins form alternating (110) layers, 2.2 Å apart.", "This is the lowest state found from 31 collinear starts. The list's distances and energies, per magnetic atom, are from rougher runs with fewer k-points, on the structure relaxed from parallel spins. With the two compared states relaxed and with the full k-points, this state lies 8.6 meV per magnetic atom below parallel spins. The list leaves out further states, from +1.3 up. The atoms that count as magnetic here are half of the Ni."]}}